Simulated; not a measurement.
{"formula": "FeSeS", "space_group": "Pmn2_1", "property": "lattice thermal conductivity", "of": {"temperature_K": 600}, "method": {"name": "the phonons' Boltzmann equation with three-phonon, four-phonon and isotope scattering, and wave-like tunnelling between branches, on forces from r²SCAN", "program": "The DFT code, phono3py 4.13 and FourPhonon 1.3, with our own scripts for the force constants", "known_error": "In our test of r²SCAN near 300 K on 44 crystals that are bonded in three dimensions, it lay typically 13% above single crystals' measured values and 50% above polycrystals', and one in ten was off by a factor of 2."}, "notes": ["Se and S are ordered here on sites with like surroundings, over which a real sample may mix them at random. The conductivity is the ordered model's. Scattering by disorder is left out, so the disordered alloy's may be several times lower, above all where it mixes unlike masses.", "The conductivity is a mean over directions, for the perfect lattice as it is at 0 K, whether or not that survives to this temperature.", "The force constants were fitted to the forces in 244 randomly displaced supercells, with Born charges found by perturbation theory with r²SCAN.", "The strongest bonds set the cubic forces' share, which says little of a loosely held atom.", "The carriers' medians are weighted by the heat that each mode carries, and that of the free path needn't be the product of the other two. These medians follow whichever modes still carry the heat, so more scattering can raise them.", "Branches are counted from the lowest at each wavevector.", "The phonons' mesh has 2,431 wavevectors, and a listed mode's share of the heat is that of all its equivalent wavevectors together. The modes nearest Γ also stand for the longer waves that the mesh misses, so their shares, and those of the lowest frequencies, depend on the mesh.", "Tunnelling between branches is in the conductivity, and is left out of the shares of the heat and of the medians.", "The grains' walls are taken to scatter every phonon. The values by axis within one grain include tunnelling.", "Wavevectors q are in the reciprocal axes of the conventional cell."], "values": {"conductivity_W_per_m_K": 14, "conductivity_by_axis_W_per_m_K": {"a": 16, "b": 12, "c": 13}, "isotopically_pure_conductivity_W_per_m_K": 14, "conductivity_in_100_nm_grains_W_per_m_K": 10, "conductivity_by_axis_within_one_100_nm_grain_W_per_m_K": {"a": 12, "b": 8.6, "c": 9.3}, "frequency_below_which_heat_is_carried_in_100_nm_grains_cm-1": {"50%": 135, "90%": 252}, "percent_of_heat_by_the_lowest_three_branches_in_100_nm_grains": 70, "lattice_thermal_diffusivity_mm2_per_s": 5.1, "isochoric_heat_capacity_MJ_per_m3_K": 2.67, "heat_carriers": {"median_free_path_nm": 27, "median_speed_km_per_s": 3.5, "median_lifetime_ps": 7.3, "percent_of_heat_capacity_that_carries_half_the_heat": 3.3}, "frequency_below_which_heat_is_carried_cm-1": {"50%": 121, "90%": 238}, "percent_of_heat_by_frequency_cm-1": {"0 to 50": 12, "50 to 100": 24, "100 to 150": 33, "150 to 200": 15, "200 to 250": 8, "250 to 300": 5, "over 300": 3}, "percent_of_heat_by_branch": {"1": 30, "2": 22, "3": 25, "4": 5, "5": 4, "6": 4, "7 to 18": 11}, "modes_that_carry_the_most_heat": [{"branch": 3, "at": "q = (0, 1/13, 0)", "equivalent_wavevectors": 2, "frequency_cm-1": 38, "speed_km_per_s": 6.7, "lifetime_ps": 62, "percent_of_heat": 1.4}, {"branch": 3, "at": "q = (1/17, 0, 1/11)", "equivalent_wavevectors": 4, "frequency_cm-1": 51, "speed_km_per_s": 6.6, "lifetime_ps": 30, "percent_of_heat": 1.2}, {"branch": 3, "at": "q = (1/17, 0, 0)", "equivalent_wavevectors": 2, "frequency_cm-1": 37, "speed_km_per_s": 6.5, "lifetime_ps": 50, "percent_of_heat": 1.2}, {"branch": 1, "at": "q = (1/17, 1/13, 1/11)", "equivalent_wavevectors": 8, "frequency_cm-1": 38, "speed_km_per_s": 3.9, "lifetime_ps": 42, "percent_of_heat": 1.0}, {"branch": 1, "at": "q = (0, 0, 1/11)", "equivalent_wavevectors": 2, "frequency_cm-1": 20, "speed_km_per_s": 3.8, "lifetime_ps": 140, "percent_of_heat": 1.0}, {"branch": 1, "at": "q = (1/17, 1/13, 0)", "equivalent_wavevectors": 4, "frequency_cm-1": 30, "speed_km_per_s": 3.8, "lifetime_ps": 73, "percent_of_heat": 1.0}, {"branch": 3, "at": "q = (1/17, 1/13, 1/11)", "equivalent_wavevectors": 8, "frequency_cm-1": 65, "speed_km_per_s": 6.6, "lifetime_ps": 12, "percent_of_heat": 0.9}, {"branch": 3, "at": "q = (0, 1/13, 1/11)", "equivalent_wavevectors": 4, "frequency_cm-1": 55, "speed_km_per_s": 6.9, "lifetime_ps": 19, "percent_of_heat": 0.8}], "heat_capacity_weighted_anharmonic_linewidth_percent_of_frequency": 0.59, "cubic_forces_at_classical_thermal_displacements_percent_of_harmonic": 14, "four_phonon_percent_of_heat_carrying_phonons_scattering": 8, "tunnelling_percent_of_conductivity": 1}, "structure": {"cell": {"a": 3.482, "b": 4.615, "c": 5.583}, "sites": [["Fe", "2a", 0, 0.2353, 0], ["Se", "2a", 0, 0.4583, 0.3757], ["S", "2a", 0, 0.0419, 0.6297]], "relaxed_in": "r²SCAN", "starting_structure": "a calculated one from the Open Quantum Materials Database"}, "ground_state": {"method": "r²SCAN", "program": "dft", "energy_above_hull_meV_per_atom": 33, "magnetic_order": "none"}, "notes_on_the_results": {"notes": ["The conductivity would be 12% higher without four-phonon scattering, and 2% lower in the relaxation-time approximation.", "Our own correction for the longest sound waves, which phono3py's mesh samples poorly, gives 6% of the conductivity.", "By the fitted force constants, the lowest optical mode at Γ is 166 cm⁻¹, moving the atoms mostly along a, with 61% of its kinetic energy on Se and 37% on Fe; and the lowest mode of the waves that double the cell, at q = (0, 0, 1/2), is 108 cm⁻¹, moving the atoms mostly along a, with 52% of its kinetic energy on Se, 35% on Fe and 13% on S. A mode can be low because its atoms are heavy, so these shares needn't show which atom is held most loosely.", "A separate calculation of its harmonic spectrum, by frozen waves, found no imaginary mode at its own wavevectors.", "The remaining notes are on the crystal's structure and ground state.", "Another structure of this formula, one from Alexandria in space group P2_1/c, lies 7 meV per atom below the crystal.", "At its size, the gap in r²SCAN is typically 20 to 40% too narrow, by our tests, and can be under half the real one."]}, "run_times": {"this_property": ["Drawing of randomly displaced supercells: 1 s on 4 vCPUs (Intel Xeon).", "r²SCAN single point, 244 runs: from 10 s (18 atoms, 18 k-points) to 91 s (24 atoms, 24 k-points) on 4 vCPUs (Intel Xeon), summing to 2.0 h.", "r²SCAN single point, 4 runs (30 atoms): from 12 s (24 k-points) to 25 s (40 k-points) on 16 vCPUs (Intel Xeon), summing to 75 s.", "r²SCAN DFPT permittivity and Born charges with their ground state (6 atoms, 240 k-points, further k-points of its own for the field's response): 11 s on 16 vCPUs (Intel Xeon).", "phono3py and FourPhonon, phonon Boltzmann transport with three-phonon scattering and randomly sampled four-phonon processes, after a fit of force constants to given forces (6 atoms, 2,431 three-phonon q-points): 5.4 min on 16 vCPUs (Intel Xeon).", "Together these used 9.8 vCPU-hours."]}}